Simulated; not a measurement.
{"formula": "Hf2VFe5B2", "space_group": "P4/mbm", "property": "magnetocrystalline anisotropy and orbital moments", "method": {"name": "r²SCAN with spin–orbit coupling, in the projected form, by second variation, summed by tetrahedra, without the spins' canting", "program": "dft", "known_error": "On 20 ferromagnetic metals in our tests, given their measured structures and orders, it had the measured easy direction for 16 and the anisotropy constant within a factor of two for 10, but another order can reverse its sign. r²SCAN has no unique form for spins that can tilt. On 60 random magnets with small cells, in the DFT code but with smearing, older PAW data and coarser k-meshes, the spin–orbit part in its multicollinear form, which we trust less, differed from the projected form's by a median of 21%, and had the other sign for 6."}, "notes": ["With so heavy an element, second variation can be a third off a self-consistent result.", "The anisotropy is for 0 K, and includes the dipolar energy. We haven't tested the orbital moments against measurements.", "The remaining notes are on the crystal's structure and ground state.", "r²SCAN puts the magnetic metals Cr, Fe and Co too low in energy beside many of their compounds, so one that has been made can seem unstable, most of all where that element is among its competing phases."], "caution": "The crystal's structure or ground state is in some doubt; see the notes after the results.", "values": {"anisotropy_constant_MJ_per_m3": 0.055, "anisotropy_energy_meV_per_magnetic_atom": 0.0077, "easy_axis": "c", "direction_is_clear_of_the_k_point_error": true, "orbital_moments_μB": {"spins along c": {"Hf": -0.002, "V": -0.004, "Fe1": 0.005, "Fe2": 0.009}, "spins along a": {"Hf": -0.004, "V": -0.003, "Fe1": 0.003, "Fe2": 0.007}}}, "structure": {"cell": {"a": 8.747, "c": 2.916}, "sites": [["Hf", "4g", 0.1757, 0.6757, 0], ["V", "2a", 0, 0, 0], ["Fe", "2c", 0, 0.5, 0.5], ["Fe", "8j", 0.0675, 0.2162, 0.5], ["B", "4g", 0.3792, 0.8792, 0]], "relaxed_in": "r²SCAN", "starting_structure": "a calculated one from the Alexandria database"}, "ground_state": {"method": "r²SCAN", "program": "dft", "energy_above_hull_meV_per_atom": 182, "magnetic_order": "ferrimagnetic", "kind_of_order_is_decided_in_this_method": false}, "notes_on_the_results": {"notes": ["In the calculated order, spins are opposed in all of the Fe2–V pairs at 2.46 Å and in none of the Fe2–Fe2 pairs at 2.68 Å. An element's sites are numbered as they come in the structure. The real crystal's pattern can be another.", "Spin–orbit coupling is added to the collinear state by second variation. In r²SCAN the spin moments within atomic spheres are V −0.17, Fe2 0.17 μB. The magnetic atoms are taken to be those of V and Fe2.", "The easy axis is c. Spins at right angles to it, along a, cost 0.0077 meV per magnetic atom more, so K = 0.055 MJ/m³, to within about 0.016 from the k-points and how they are summed.", "In meV per magnetic atom, the energy along a less that along c is made of +0.0041 from spin–orbit coupling in second variation with smearing, +0.0036 from removing the smearing and +0.0000 from the dipolar fields between the atoms (without a sample's shape). Half the change in each element's spin–orbit energy is Hf −0.0006, V −0.0001, Fe +0.0028, B +0.0000. That splits what two elements cause together equally between them, and would add up to the first part if second order were exact. Here the shares add up to +0.0022, which is far from it, so they are at best a rough guide to which element causes the anisotropy.", "Orbital moments are means over a site's atoms, projected on orthogonalised (Löwdin) atomic orbitals, in second variation, and positive where parallel to the atom's spin.", "The dipolar part is summed over the spin density of the run without spin–orbit coupling. It leaves out each atom's field on itself, taking an atom to be all the points that lie nearest to it.", "In its projected form, r²SCAN sees the spin density only along the direction that is being tested, so a tilt of the spins away from that direction has no exchange field. Symmetry lets the spins cant when they lie along some of these directions. The projected form leaves out the energy of that canting, which can exceed the whole anisotropy, and reverse its sign.", "The finest k-mesh has 1,296 points. The directions' energies are summed on it by tetrahedra, which have no smearing but converge more slowly with the k-mesh. The density, the spin and orbital moments and the elements' shares have a Gaussian smearing of 0.1 eV. The PAW data and the cutoff, of 561 eV, are the defaults of the DFT code.", "The remaining notes are on the crystal's structure and ground state.", "The magnetic order is undecided, since the lowest states are too close to rank with confidence. DFT often gives a metal weak moments that the real one lacks, so this one's may not be real."]}, "run_times": {"this_property": ["r²SCAN single point (20 atoms, 162 k-points, spin-polarised): 42 s on 8 vCPUs (Intel Xeon).", "NumPy and SciPy, dipolar sum over the spin density: 9 s on 8 vCPUs (Intel Xeon).", "r²SCAN single point with force-theorem magnetic anisotropy, continued from the converged state (20 atoms, 162 k-points, 1,296-point k-mesh for the non-self-consistent bands, spin-polarised): 4.6 min on 8 vCPUs (Intel Xeon).", "Together these used 43 vCPU-minutes."]}}